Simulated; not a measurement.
{"fragment": "CHCHCC", "formula": "C4H2", "face": "RuAl(110)", "about": "Part of a network of reactions for the thermal atomic layer deposition of RuAl on itself. The slab was cut from the crystal at rev-vdW-DF2's lattice (a = 2.993 Å), and is 6.3 Å thick, with its lowest 50% of atoms held and Al and Ru outermost. In rev-vdW-DF2 its surface energy is 42% above that of the lowest face that was tried, (100), at chemical potentials midway between those of the film's equilibria with its two neighbouring solids. In rev-vdW-DF2's tests of this slab with Cl, CO and an adatom, a finer k-mesh than the energies' moved an energy of adsorption by up to 0.007 eV (0.4%), a wider cell (where the site was the same) by 0.01 eV (0.6%), and more held layers by 0.05 eV (2.7%), where the percentages are of those energies' mean size. The clean slab has no moment in rev-vdW-DF2, but r²SCAN+rVV10 has a magnetic state that is 1 meV an atom lower, which isn't used.", "method": "Plane-wave PAW DFT. rev-vdW-DF2 made the structures and vibrations, from starts that learned potentials proposed, and r²SCAN+rVV10, optB88-vdW and RPBE are single points on those structures. optB88-vdW is close kin to rev-vdW-DF2, so their agreement shows little, and RPBE has no dispersion, so it binds large fragments too weakly. A star marks what is adsorbed. Each fragment is alone in its cell on a clean face, where a film that grows is crowded and rough. Energies are electronic, with no zero-point energy unless they say so. The slab is Al32Ru32, with its lowest 32 atoms held, in a cell of 1.01 nm² by 22.5 Å, with a dipole correction. Its k-mesh is 2×2 shifted for structures and 3×3 for energies, which are extrapolated from a Gaussian smearing of 0.2 eV. Each energy had a search for lower electronic states. rev-vdW-DF2's also tested for a magnet, and the other methods have spin only where it found one. Free molecules and solids were relaxed in rev-vdW-DF2 too, in cells and meshes of their own, and each method has one cutoff for them and the slab. Atoms count as bonded within 1.22 times the sum of their covalent radii plus 0.1 Å, and hollows of different stacking aren't told apart. Wavenumbers are with the slab held still, so by the reduced mass the stretch of a bond to one of its atoms is too low, by up to about half where that atom is much the lighter.", "search": "The learned potential PET-MAD relaxed 112 starts, which were made by docking it at random sites. It then tried 64 changes to the lowest. Another learned potential relaxed 144 more starts. DFT relaxed 4 of the proposed structures.", "known_errors": ["Against 9 binding energies of H, O and small molecules on Ru, Rh and Ir, derived from measurements, the mean absolute error was 0.33 eV (29% of the mean size) in rev-vdW-DF2, 0.49 (43%) in r²SCAN+rVV10, 0.33 (29%) in optB88-vdW and 0.29 (25%) in RPBE. In rev-vdW-DF2, all of them were too strong. RPBE's error is mostly that of NH₃ and two alkanes, which it binds too weakly or not at all. In rev-vdW-DF2, 7 differences between them of over 0.2 eV (0.61 on average) were 25% off, and 100% had the right sign. So rev-vdW-DF2 missed our pass mark (0.2 eV and 25%, with differences under 50% off and 85% right in sign). Trends between faces are barely tested. No measured case had a halogen, a precursor or a large ligand, or was on Mo or a compound.", "A random 75 early fragments were searched again, about three times as hard and from another seed. In rev-vdW-DF2 that found a state over 0.1 eV lower (3% of a mean formation energy) in 6 of them, by at most 0.8 eV. The larger ones among them had had about 50 to 65 starts on PET-MAD, where later ones have 112."], "first_starts_that_became_something_else_on_PET-MAD": {"CHCCC* + H*": 2, "CCHCHC*": 2, "CCHCC* + H*": 1}, "formation_energy_eV": {"reaction": "4 CH4(g) → CHCHCC* + 7 H2(g)", "rev-vdW-DF2": 4.52, "r²SCAN+rVV10": 4.9, "optB88-vdW": 4.64, "RPBE": 5.82, "range": "1.30 eV, 26% of their mean size (0.38 eV without RPBE)", "signs": "agree"}, "in_rev-vdW-DF2": {"bonded": "C to 2 Al and 1 Ru (×2); C to 1 Ru; C to 1 Al and 2 Ru", "bonds_to_the_slab_Å": {"C1–Ru(s)": [1.9], "C1–Al(s)": [2.18, 2.29], "C2–Ru(s)": [2.15], "C2–Al(s)": [2.2, 2.54], "C3–Ru(s)": [2.21], "C5–Ru(s)": [2.08, 2.26], "C5–Al(s)": [2.35]}, "own_bonds_Å": {"C1–C2": 1.33, "C2–C3": 1.42, "C3–H4": 1.1, "C3–C5": 1.44, "C5–H6": 1.11}, "bader_charge_e": -1.63, "bader_charges_e": {"C1": -0.62, "C2": -0.59, "C3": -0.02, "H4": 0.07, "C5": -0.48, "H6": 0.02}, "work_function_eV": {"clean": 4.91, "with_it": 4.67}, "d_band_centre_of_the_bonded_atoms_when_clean_eV": -0.83, "largest_move_of_a_slab_atom_Å": 0.16, "wavenumbers_cm-1": "216 231 304 336 370 412 420 512 621 779 867 929 1089 1194 1293 1602 2877 3032", "poses_and_their_eV_above_it_on_the_structures_mesh": [["C to 2 Al and 1 Ru (×2); C to 1 Ru; C to 1 Al and 2 Ru", 0.0], ["C to 1 Al and 2 Ru (×2); C to 2 Al and 1 Ru; C to 1 Ru", 0.03], ["C to 1 Al and 2 Ru; C to 1 Al and 1 Ru; C to 1 Ru; C to 2 Ru", 0.12], ["C to 1 Al and 2 Ru; C to 1 Al and 1 Ru (×2)", 0.4]], "structure_Å": "C1 0.00 0.00 1.35; C2 -1.18 0.59 1.58; C3 -2.36 1.02 2.21; H4 -2.32 1.65 3.11; C5 -3.61 0.66 1.60; H6 -4.47 1.06 2.18; Al(s) 0.39 1.79 -0.02; Al(s) -1.41 -0.84 -0.08; Ru(s) 1.22 -0.70 0.08; Ru(s) -2.27 1.73 0.12; Al(s) -4.87 1.76 -0.06; Ru(s) -3.98 -0.73 0.09"}, "run_times": ["a search for a fragment's poses with the learned potential PET-MAD (70 atoms): 310 s on 16 vCPUs (AMD EPYC).", "relaxations with a learned potential, and not DFT (70 atoms): 21 s on one shared H100.", "rev-vdW-DF2 relaxation of a slab, 5 runs (64 to 70 atoms): 22 to 89 s each on 16 vCPUs (AMD EPYC, Intel Xeon).", "rev-vdW-DF2 single point on a slab, with a search for lower electronic states, 4 runs (64 to 70 atoms): 40 to 566 s each on 16 vCPUs (AMD EPYC, Intel Xeon).", "r²SCAN+rVV10 single point on a slab, with a search for lower electronic states, 2 runs (64 to 70 atoms): 60 to 268 s each on 16 vCPUs (AMD EPYC, Intel Xeon).", "optB88-vdW single point on a slab, with a search for lower electronic states, 2 runs (64 to 70 atoms): 43 to 61 s each on 16 vCPUs (Intel Xeon).", "RPBE single point on a slab, with a search for lower electronic states, 2 runs (64 to 70 atoms): 22 to 33 s each on 16 vCPUs (AMD EPYC, Intel Xeon).", "rev-vdW-DF2 force constants of an adsorbate by finite differences in the DFT code (70 atoms): 311 s on 16 vCPUs (AMD EPYC)."]}